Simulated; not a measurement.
{"formula": "CrTe", "space_group": "P6_3/mmc", "property": "Bader charges", "method": {"name": "r²SCAN, with Bader's analysis of the density", "program": "our DFT code", "known_error": "In our tests on over 100 crystals, our DFT code's and VASP's mean charges of an element differed by 0.01 e in the median, and by about 0.3 e at most, in perchlorates, where our DFT code's match a calculation with all the electrons."}, "notes": ["A Bader charge is not an oxidation state: in a salt it's usually smaller, and in an alloy it also counts how the atoms share the space.", "Our own script averages the atoms' charges, and gives any maximum of the density on a bond between two like atoms of a non-metal or metalloid to those atoms.", "Electrons between the atoms, as in an electride, count as an atom's unless the density has a maximum there.", "The values leave out spin–orbit coupling.", "The remaining notes are on the crystal's structure and ground state.", "r²SCAN can give a metal moments that are too large, or that the real one lacks, and can choose the wrong order.", "r²SCAN's large moments on Cr made several metals' volumes over 5% too large in our tests.", "r²SCAN puts the magnetic metals Cr, Fe and Co too low in energy beside many of their compounds, so this crystal's energy above the hull may be too high."], "structure": {"cell": {"a": 4.127, "c": 6.44}, "sites": [["Cr", "2a", 0, 0, 0], ["Te", "2c", "1/3", "2/3", 0.25]], "relaxed_in": "r²SCAN", "starting_structure": "a calculated one from the Materials Project"}, "values": {"mean_charges_e": {"Cr": 0.91, "Te": -0.91}, "mean_basin_volumes_Å3": {"Cr": 13.7, "Te": 33.8}}, "ground_state": {"method": "r²SCAN", "program": "our DFT code", "energy_above_hull_meV_per_atom": 29, "magnetic_order": "ferromagnetic"}, "notes_on_the_results": {"notes": ["The remaining notes are on the crystal's structure and ground state.", "The crystal's relaxation began in space group Pnma with 8 atoms in the primitive cell, and ended within 0.03 Å of the higher symmetry of space group P6_3/mmc."]}, "run_times": {"this_property": ["Our DFT code, r²SCAN single point with Bader charges (8 atoms, 450 k-points, spin-polarised): 25 s on 16 vCPUs (AMD EPYC)."]}}